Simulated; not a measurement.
{"formula": "AgPt2S4", "space_group": "Fd-3m", "property": "Bader charges", "method": {"name": "r²SCAN, with Bader's analysis of the density", "program": "our DFT code", "known_error": "In our tests on over 100 crystals, our DFT code's and VASP's mean charges of an element differed by 0.01 e in the median, and by about 0.3 e at most, in perchlorates, where our DFT code's match a calculation with all the electrons."}, "notes": ["A Bader charge is not an oxidation state: in a salt it's usually smaller, and in an alloy it also counts how the atoms share the space.", "Our own script averages the atoms' charges, and gives any maximum of the density on a bond between two like atoms of a non-metal or metalloid to those atoms.", "Electrons between the atoms, as in an electride, count as an atom's unless the density has a maximum there.", "The values leave out spin–orbit coupling."], "caution": "The crystal's structure or ground state is in some doubt; see the notes after the results.", "values": {"mean_charges_e": {"Ag": 0.43, "Pt": 0.5, "S": -0.36}, "mean_basin_volumes_Å3": {"Ag": 22.2, "Pt": 16.6, "S": 20.0}}, "structure": {"origin_choice": 2, "cell": {"a": 10.268}, "sites": [["Ag", "8a", 0.125, 0.125, 0.125], ["Pt", "16d", 0.5, 0.5, 0.5], ["S", "32e", 0.2655, 0.2655, 0.2655]], "relaxed_in": "r²SCAN", "starting_structure": "a calculated one from the Alexandria database"}, "ground_state": {"method": "r²SCAN", "program": "our DFT code", "energy_above_hull_meV_per_atom": 57, "magnetic_order": "none"}, "notes_on_the_results": {"notes": ["The remaining notes are on the crystal's structure and ground state.", "The crystal lies 57 meV per atom above another structure of this formula, one built by analogy with a form of CuPt₂S₄, in space group P2/m."]}, "run_times": {"this_property": ["Our DFT code, r²SCAN single point with Bader charges (14 atoms, 7×7×7 k-mesh): 13 s on 4 vCPUs (AMD EPYC)."]}}